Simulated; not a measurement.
{"formula": "Sr12Pd6Bi", "space_group": "Im-3", "property": "Bader charges", "method": {"name": "r²SCAN, with Bader's analysis of the density", "program": "our DFT code", "known_error": "In our tests on over 100 crystals, our DFT code's and VASP's mean charges of an element differed by 0.01 e in the median, and by about 0.3 e at most, in perchlorates, where our DFT code's match a calculation with all the electrons."}, "notes": ["A Bader charge is not an oxidation state: in a salt it's usually smaller, and in an alloy it also counts how the atoms share the space.", "Our own script averages the atoms' charges, and gives any maximum of the density on a bond between two like atoms of a non-metal or metalloid to those atoms.", "Electrons between the atoms, as in an electride, count as an atom's unless the density has a maximum there.", "The values leave out spin–orbit coupling."], "caution": "The crystal's structure or ground state is in some doubt; see the notes after the results.", "structure": {"cell": {"a": 10.959}, "sites": [["Sr", "24g", 0, 0.1813, 0.3103], ["Pd", "12e", 0.1222, 0, 0.5], ["Bi", "2a", 0, 0, 0]], "relaxed_in": "r²SCAN", "starting_structure": "a calculated one from the Alexandria database"}, "values": {"mean_charges_e": {"Sr": 1.15, "Pd": -1.77, "Bi": -2.26}, "mean_basin_volumes_Å3": {"Sr": 26.4, "Pd": 41.0, "Bi": 74.8}, "electrons_outside_the_atoms_per_formula_unit": 0.88}, "ground_state": {"method": "r²SCAN", "program": "our DFT code", "energy_above_hull_meV_per_atom": 62, "magnetic_order": "ferromagnetic", "kind_of_order_is_decided_in_this_method": false}, "notes_on_the_results": {"notes": ["The density has maxima away from the nuclei, whose 0.88 electrons per formula unit belong to no atom.", "The basins leave out 3% of the cell, where the density is under 0.001 electrons per bohr³ or belongs to no atom.", "The remaining notes are on the crystal's structure and ground state.", "The magnetic order is undecided, since the lowest states are too close to rank with confidence. DFT often gives a metal weak moments that the real one lacks, so this one's may not be real."]}, "run_times": {"this_property": ["Our DFT code, r²SCAN single point with Bader charges (19 atoms, 6×6×6 k-mesh, spin-polarised): 14 min on 16 vCPUs (Intel Xeon)."]}}